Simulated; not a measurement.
{"formula": "Ba2Cd(HPO4)2(H2PO4)2", "space_group": "P2_1/c", "property": "surface energy and band edges", "of": {"face": "(0 1 1)", "termination": "H (out of BaHO2), with BaO2 (out of BaHO2) at 0.43 Å and HO at 0.76 Å beneath it as cut"}, "method": {"name": "r²SCAN on a slab, with HSE06 for the band edges that are marked so", "program": "dft", "known_error": "In our tests on ten faces, ionisation energies were on average 0.4 eV off in HSE06 and 0.8 in r²SCAN, and up to 1.1 and 1.7 too low (MgO), and seven faces' affinities 0.3 and 0.4 eV off on average, and up to 0.9 and 1.2; the surface energy is untested."}, "notes": ["The cut isn't flat, but goes round some atoms.", "The slab is bare and stoichiometric. A learned potential (PET-OMat) chose its cut and starting positions, from which r²SCAN relaxed it, with its middle held. A reconstruction may have been missed.", "The remaining notes are on the crystal's structure and ground state.", "The gap in r²SCAN is typically 20 to 30% too narrow, by our tests."], "caution": "Some of these results are doubtful; see the notes after them.", "values": {"surface_energy_J_per_m2": 0.37, "ionisation_energy_eV": 6.47, "electron_affinity_eV": 1.05, "ionisation_energy_hse06_eV": 7.3, "electron_affinity_hse06_eV": 0.7, "gap_at_face_eV": 5.42, "tensile_surface_stress_averaged_over_directions_N_per_m": 0.4, "outer_atoms_move_out_from_slab_middle_A": {"H": -0.02}}, "structure": {"cell": {"a": 5.448, "b": 10.17, "c": 12.327, "beta": 100.22}, "sites": [["Ba", "4e", 0.1375, 0.154, 0.3227], ["Cd", "2a", 0, 0, 0], ["H", "4e", 0.2965, 0.5355, 0.066], ["H", "4e", 0.3807, 0.6748, 0.7563], ["H", "4e", 0.4321, 0.1814, 0.0608], ["P", "4e", 0.2372, 0.6971, 0.9472], ["P", "4e", 0.4148, 0.0093, 0.8013], ["O", "4e", 0.0737, 0.7247, 0.5106], ["O", "4e", 0.1614, 0.6967, 0.8233], ["O", "4e", 0.1758, 0.011, 0.8483], ["O", "4e", 0.2405, 0.5482, 0.9835], ["O", "4e", 0.3617, 0.0563, 0.1245], ["O", "4e", 0.3764, 0.5583, 0.1887], ["O", "4e", 0.4784, 0.1596, 0.785], ["O", "4e", 0.4798, 0.239, 0.5196]], "relaxed_in": "r²SCAN", "starting_structure": "a measured one from the Crystallography Open Database", "slab": {"atoms": 174, "thickness_A": 23.4, "surface_cell": {"a": 5.45, "b": 15.98, "gamma": 82.1}}}, "ground_state": {"method": "r²SCAN", "program": "dft", "energy_above_hull_meV_per_atom": 0, "magnetic_order": "none"}, "notes_on_the_results": {"notes": ["Relaxing moves H atoms by up to 1.4 Å, so the values are of a face that has rearranged, and may no longer end as it was cut.", "The cut breaks 9.3 Ba–O (2.75 to 2.92 Å) bonds per nm², besides 2.3 H–O (1.52 Å) contacts and 2.3 H···O (1.58 Å) hydrogen bonds, for the two new faces together.", "Another cut of this face gives 0.43 J/m²."]}, "run_times": {"this_property": ["The learned potential PET-OMat, first guess at the structure, which DFT may not use (58 atoms): 20 s on 4 vCPUs (AMD EPYC).", "The learned potential PET-OMat, screening and relaxations of candidate slabs, 4 runs: from 7.0 min (at most 128 atoms, 1 face) to 24 min (at most 200 atoms, 8 faces) on 16 vCPUs (AMD EPYC), summing to 56 min.", "r²SCAN relaxation in a fixed cell, 8 runs (cell with vacuum): from 48 s (58 atoms, 6 k-points, 12 steps) to 2.6 min (174 atoms, 4 k-points, 8 steps) on 16 vCPUs, summing to 13 min.", "r²SCAN single point, 16 runs: from 11 s (58 atoms, 16 k-points) to 89 s (174 atoms, 8 k-points, cell with vacuum) on 16 vCPUs, summing to 11 min.", "r²SCAN single point with band energies, 5 runs: from 10 s (58 atoms, 12 k-points, bands at 1 k-point) to 3.9 min (174 atoms, 8 k-points, bands at 22 k-points, cell with vacuum) on 16 vCPUs (AMD EPYC), summing to 13 min.", "r²SCAN single point with band energies (58 atoms, 8 k-points, bands at 1 k-point): 17 s on 4 vCPUs (Intel Xeon).", "HSE06 single point (58 atoms, 8 k-points): 35 s on 32 vCPUs (Intel Xeon).", "HSE06 single point, 4 runs (cell with vacuum): from 1.8 min (58 atoms, 6 k-points) to 2.5 min (116 atoms, 3 k-points) on 16 vCPUs (AMD EPYC), summing to 8.4 min.", "Together these used 27 vCPU-hours.", "These runs were for 4 cuts of its faces together."]}}